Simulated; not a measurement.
{"formula": "Nb5Bi4", "space_group": "I4/m", "property": "relaxed structure and formation energy", "method": {"name": "r²SCAN", "program": "dft", "known_error": "On compounds other than oxides and halides in our tests, it missed measured formation enthalpies by 0.06 eV per atom and volumes by 1.6% on average. Its competing phases and elements may have used any of our builds. Put on one zero, their energies agreed within 0.13 meV per atom in nine of ten, but about one magnetic run in fifty ended in another state."}, "notes": ["A learned potential took the relaxation's first steps, and DFT finished it. No distortion of lower symmetry was looked for, except any that an order of spins or orbitals brings, so the crystal may be unstable against one.", "The values with spin–orbit coupling rest on a further run, with no atom moved. All the others leave it out. In our tests on four compounds of Pb, formation energies lay 0.12 eV per atom below measured enthalpies on average without the coupling, and 0.03 below with it.", "The hull is built from a list of measured and predicted phases of these elements, in the same method. Most of those were relaxed by a learned potential and then loosely by DFT, which in a few left the potential's cell as it was.", "In our tests the cohesive energies of 22 transition metals missed by 0.4 eV per atom on average, and a compound carries its elements' errors in proportion.", "Without spin–orbit coupling, which lowers free atoms of Tl, Pb, Bi and Po, the cohesive energy is too high.", "The states at the Fermi level are averaged over about 0.1 eV.", "A label such as Nb1 counts that element's sites, in the structure's order.", "The formation energy is relative to bcc Nb and rhombohedral Bi.", "Our list of phases has no other structure of this formula, so none was compared."], "values": {"formation_energy_eV_per_atom": -0.042, "energy_above_hull_meV_per_atom": 20, "cohesive_energy_eV_per_atom": 4.63, "band_gap_eV": 0.0, "states_at_fermi_level_per_eV_per_atom": 0.49, "unenhanced_sommerfeld_coefficient_mJ_per_K2_per_mol_of_atoms": 1.15, "density_g_per_cm3": 10.46, "volume_Å3_per_atom": 22.94, "magnetic_order": "none", "formation_energy_with_spin_orbit_eV_per_atom": -0.005, "band_gap_with_spin_orbit_eV": 0.0, "states_at_fermi_level_with_spin_orbit_per_eV_per_atom": 0.5, "dimensions_of_bonding": 3, "is_polar": false, "nearest_neighbours_Å": {"Nb–Bi": 2.89, "Nb–Nb": 2.95}, "neighbours": {"Nb1": "8 Nb at 2.95 Å and 4 Bi at 3.18 Å [cuboctahedron]", "Nb2": "5 Bi (2 at 2.89, 1 at 2.90 and 2 at 2.92 Å) and 8 Nb at 2.95 to 3.67 Å", "Bi": "6 Nb at 2.89 to 3.18 Å"}, "shortest_distances_of_other_pairs_Å": {"Bi–Bi": 3.67}, "lowest_mixture_of_other_formulas": [{"formula": "Nb3Bi2", "space_group": "I4/mmm", "share_of_atoms": 0.926, "formation_energy_eV_per_atom": -0.067, "structure_is_from": "our own calculations"}, {"formula": "Bi", "share_of_atoms": 0.074}], "energy_above_that_mixture_meV_per_atom": 20}, "structure": {"cell": {"a": 10.603, "c": 3.673}, "sites": [["Nb", "2a", 0, 0, 0], ["Nb", "8h", 0.3178, 0.3798, 0], ["Bi", "8h", 0.0575, 0.2948, 0]], "relaxed_in": "r²SCAN", "before_relaxation": {"source": "a calculated one from the Alexandria database", "space_group": "I4/m", "cell": {"a": 10.65, "c": 3.659}, "sites": [["Nb", "2a", 0, 0, 0], ["Nb", "8h", 0.3181, 0.3784, 0], ["Bi", "8h", 0.0563, 0.2974, 0]]}}, "notes_on_the_results": {"notes": ["No lower state came from starting with parallel or opposed spins."]}, "run_times": {"relaxation_and_ground_state": ["The learned potential PET-MAD, first guess at the structure, which DFT may not use (9 atoms): 14 s on 4 vCPUs (Intel Xeon).", "r²SCAN single point, 6 runs (9 atoms): from 6 s (160 k-points, light settings) to 13 s (160 k-points, spin-polarised, light settings) on 4 vCPUs (AMD EPYC), summing to 55 s.", "r²SCAN single point, 6 runs: from 8 s (9 atoms, 648 k-points) to 30 s (18 atoms, 96 k-points, spin-polarised, light settings) on 16 vCPUs (AMD EPYC), summing to 80 s.", "r²SCAN relaxation (9 atoms, 180 k-points, 7 steps): 10 s on 16 vCPUs (AMD EPYC).", "r²SCAN single point with band energies (9 atoms, 324 k-points, bands at 166 k-points): 11 s on 16 vCPUs (AMD EPYC).", "r²SCAN single point with density of states (9 atoms, 135 k-points, 1,080-point k-mesh for the density of states): 9 s on 16 vCPUs (AMD EPYC).", "r²SCAN+SOC single point with density of states (9 atoms, 135 k-points, 1,080-point k-mesh for the density of states): 27 s on 16 vCPUs (AMD EPYC).", "Together these used 41 vCPU-minutes."]}}